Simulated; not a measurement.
{"formula": "Rb5US5", "space_group": "C2/m", "property": "refractive index and optical absorption", "method": {"name": "r²SCAN+rVV10 by independent particles, moved to HSE06's gap, without excitons, local fields, phonons or spin–orbit coupling", "program": "dft", "known_error": "We have no test on magnets, and in our tests on 54 other crystals with direct gaps over 1.2 eV, it missed the refractive index measured below the gap by 3% on average."}, "notes": ["In a magnet one shift for all transitions is crude, and those within an ion's own shell, which colour many such crystals, are missing. With uranium, spin–orbit coupling could lower the edge by anything from almost nothing to about 1.2 eV, and no value from this spectrum is corrected for that. If p, d or f levels of uranium form a band edge, spin–orbit coupling mixes them, which can brighten a weak or forbidden transition, though not one that parity forbids, and can shrink the spread between polarisations. r²SCAN+rVV10 misplaces the f levels of uranium, so the transitions from or to them are unreliable.", "Spin–orbit coupling, which is left out, splits a partly filled f shell, and may change the gap and this spectrum markedly.", "The onsets share the error of HSE06's gap. We have no test on such magnets, and in our tests on four magnetic dioxides of actinides HSE06 missed the measured gap by 0.3 eV on average.", "The remaining notes are on the crystal's structure and ground state.", "A partly filled 5f shell has several states in r²SCAN, and a calculation can end in one that is up to 0.1 eV per atom above the lowest, with another gap and another ranking of the magnetic orders.", "The ground state's moments on uranium are the spins alone, without the orbital moments that spin–orbit coupling brings. The real moments on uranium, and their order, may be quite different, or they may vanish.", "r²SCAN puts the filled 5f levels of uranium too high and the empty ones too low, so the real gap may be much wider than r²SCAN's.", "With spin–orbit coupling a gap in r²SCAN+rVV10 is usually too narrow, so it needn't be nearer the real one than the gap without.", "r²SCAN+rVV10 can choose the wrong magnetic order, or give one to a crystal that really has none."], "values": {"refractive_index_at_long_wavelengths": 1.98, "electronic_permittivity": 3.9, "refractive_index_at_589_nm": 2.1, "refractive_index_at_589_nm_by_polarisation": {"at 17° from a": 2.06, "at 38° from c": 2.09, "along b": 2.13}, "birefringence_at_long_wavelengths": 0.014, "birefringence_at_589_nm": 0.07, "abbe_number": null, "onset_of_direct_absorption_at_1_per_μm_eV": 2.85, "onset_above_band_gap_eV": 0.34, "onset_of_direct_absorption_at_10_per_μm_eV": 3.06, "direct_absorption_at_589_nm_per_μm": 0, "efficiency_of_an_ideal_solar_cell_0.5_μm_thick_by_direct_absorption_percent": 5.5}, "structure": {"cell": {"a": 15.036, "b": 5.996, "c": 8.791, "beta": 111.03}, "sites": [["Rb", "2a", 0, 0, 0], ["Rb", "4i", 0.2971, 0, 0.1976], ["Rb", "4i", 0.3309, 0, 0.6745], ["U", "2c", 0, 0, 0.5], ["S", "2d", 0, 0.5, 0.5], ["S", "4i", 0.1302, 0, 0.3734], ["S", "4i", 0.1338, 0, 0.7902]], "relaxed_in": "r²SCAN+rVV10", "starting_structure": "a calculated one from the Alexandria database"}, "ground_state": {"method": "r²SCAN+rVV10", "program": "dft", "energy_above_hull_meV_per_atom": 59, "magnetic_order": "antiferromagnetic"}, "notes_on_the_results": {"notes": ["Every transition is moved up by 1.23 eV, which makes the least direct gap 2.53 eV, as in HSE06. The band gap in HSE06 is 2.51 eV, and without phonons nothing is absorbed between the two.", "The transition across r²SCAN+rVV10's least direct gap is forbidden or nearly so: its Kane energy 2|p|²/m is under 0.01 eV. The first transition at that point whose mean Kane energy is 1 eV or more lies 2.53 eV higher.", "Direct absorption that is under 1 per μm, but can still matter in a thick piece, begins at the least direct gap of 2.53 eV.", "Some polarisation reaches 1 per μm at 2.83 eV, and at 3.10 eV all of them do, a spread of 0.27 eV. The first polarisation lies at 6° from c and the last at 44° from c, 39° apart.", "Up to 10 eV, the mean ε₂, smoothed by 0.1 eV, has 6 peaks, of which the lowest in energy and the most prominent are 2.1 at 3.2 eV, 2.5 at 3.6 eV, 3.8 at 5.4 eV and 4.0 at 6.2 eV.", "The mean index rises by 0.1314 from 656 to 486 nm, for an Abbe number of 8.3, which doesn't count, since the crystal absorbs at or near those wavelengths.", "Sunlight (AM1.5G) offers 6.1 mA/cm² above the band gap of 2.51 eV, of which a film 500 nm thick on a mirror, with no reflection at its front, absorbs 2.7. With only the radiative loss of a perfect absorber with that gap, a film's efficiency would be 5.5%."]}, "run_times": {"this_property": ["HSE06 single point with band energies, 2 runs (22 atoms, 12 k-points, bands at 6 k-points, spin-polarised): 13 to 17 min each on 32 vCPUs (Intel Xeon).", "PBEsol+U single point, 2 runs (22 atoms, 8 k-points, spin-polarised): 34 to 74 s each on 4 vCPUs (Intel Xeon).", "PBEsol+U single point (22 atoms, 8 k-points, spin-polarised): 58 s on 16 vCPUs (Intel Xeon).", "PBEsol+U search for the lowest filling of the orbitals (22 atoms, 8 k-points, spin-polarised, light settings): 6.0 min on 4 vCPUs (Intel Xeon).", "r²SCAN+rVV10 single point with independent-particle optics, 2 runs (22 atoms, 60 k-points, spin-polarised): 1.8 min (1 k-point for the optics, 61 empty bands) and 82 min (151 empty bands, k·p interpolation between the k-points) on 16 vCPUs (Intel Xeon).", "Together these used 39 vCPU-hours."]}}